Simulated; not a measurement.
{"formula": "La3InO6", "space_group": "Cmc2_1", "property": "Seebeck coefficient against doping and temperature", "of": {"carriers": "electrons"}, "method": {"name": "Boltzmann equation at a constant relaxation time, on HSE06's bands with spin–orbit coupling, as our own script fitted them to its levels and r²SCAN's", "program": "The DFT code and BoltzTraP2 26.3.1"}, "notes": ["BoltzTraP2 interpolated the bands from 109 k-points that symmetry leaves distinct, and misses further points near the edges by about 2 meV.", "Each mass is that of one parabolic band with as many electrons and the same conductivity or Seebeck coefficient.", "The values without an axis are for grains of all orientations side by side.", "While one sign of carrier conducts, the coefficient depends on how the relaxation time changes with energy, and not on its length. The second set of values has scattering in proportion to the density of states, which in doped crystals missed measurements by more, nearly always falling short, and sometimes had the wrong sign.", "The highest power factor is sought among the dopings of 10¹⁷ to 10²¹ per cm³ that give the coefficient the carriers' own sign, and leave the Fermi level within 0.5 eV of the gap.", "Doping only moves the Fermi level in the static crystal's bands, which is crude at 10²¹ per cm³. Phonon drag and polarons are left out, and whether the crystal can be so doped or so heated isn't calculated.", "The remaining notes are on the crystal's structure and ground state.", "The gap in r²SCAN is typically 20 to 30% too narrow, by our tests."], "caution": "Some of these results are doubtful; see the notes after them.", "values": {"net_doping_per_cm3": [1e+18, 1e+19, 1e+20, 1e+21], "seebeck_coefficient_microvolt_per_K": {"300 K": [-414, -223, -75, null], "600 K": [-505, -310, -134, null], "900 K": [-559, -362, -177, null]}, "seebeck_coefficient_with_scattering_by_density_of_states_microvolt_per_K": {"300 K": [-362, -176, -45, null], "600 K": [-452, -258, -90, null], "900 K": [-504, -307, -125, null]}, "seebeck_coefficient_by_axis_microvolt_per_K": {"a": {"300 K": [-414, -223, -75, null], "600 K": [-506, -310, -134, null], "900 K": [-559, -362, -176, null]}, "b": {"300 K": [-415, -223, -75, null], "600 K": [-507, -311, -135, null], "900 K": [-561, -364, -179, null]}, "c": {"300 K": [-413, -222, -74, null], "600 K": [-504, -308, -132, null], "900 K": [-558, -361, -176, null]}}, "conductivity_over_relaxation_time_1e18_per_ohm_m_s": {"300 K": [0.05, 0.5, 4.7, null], "600 K": [0.048, 0.47, 4.5, null], "900 K": [0.045, 0.45, 4.2, null]}, "conductivity_over_relaxation_time_by_axis_1e18_per_ohm_m_s": {"a": {"300 K": [0.047, 0.47, 4.4, null], "600 K": [0.045, 0.45, 4.2, null], "900 K": [0.042, 0.42, 4.0, null]}, "b": {"300 K": [0.049, 0.49, 4.6, null], "600 K": [0.047, 0.46, 4.4, null], "900 K": [0.044, 0.44, 4.2, null]}, "c": {"300 K": [0.055, 0.55, 5.0, null], "600 K": [0.052, 0.51, 4.8, null], "900 K": [0.048, 0.48, 4.5, null]}}, "fermi_level_above_the_conduction_band_bottom_eV": {"300 K": [-0.06, 0.01, 0.13, null], "600 K": [-0.17, -0.05, 0.12, null], "900 K": [-0.31, -0.13, 0.08, null]}, "conductivity_mass_in_electron_masses": {"300 K": [0.56, 0.56, 0.6, null], "600 K": [0.59, 0.59, 0.63, null], "900 K": [0.63, 0.63, 0.66, null]}, "seebeck_mass_in_electron_masses": {"300 K": [0.54, 0.54, 0.55, null], "600 K": [0.55, 0.55, 0.56, null], "900 K": [0.56, 0.56, 0.56, null]}, "highest_power_factor_over_relaxation_time_1e10_W_per_m_K2_s": {"300 K": 3.0, "600 K": 8.0, "900 K": 14}, "doping_at_that_power_factor_per_cm3": {"300 K": 4e+19, "600 K": 9e+19, "900 K": 2e+20}, "seebeck_coefficient_at_that_power_factor_microvolt_per_K": {"300 K": -131, "600 K": -138, "900 K": -147}, "gap_of_these_bands_eV": 4.24}, "structure": {"cell": {"a": 9.466, "b": 11.902, "c": 5.842}, "sites": [["La", "4a", 0, 0.1034, 0], ["La", "8b", 0.1958, 0.3934, 0.0432], ["In", "4a", 0, 0.314, 0.5678], ["O", "4a", 0, 0.2823, 0.2256], ["O", "4a", 0, 0.4681, 0.734], ["O", "8b", 0.1594, 0.0135, 0.2732], ["O", "8b", 0.1595, 0.2365, 0.7569]], "relaxed_in": "r²SCAN", "starting_structure": "a calculated one from the Alexandria database"}, "ground_state": {"method": "r²SCAN", "program": "dft", "energy_above_hull_meV_per_atom": 29, "magnetic_order": "none"}, "notes_on_the_results": {"notes": ["The bands are r²SCAN's, corrected by a fit to HSE06's own levels at 38 k-points. Near the edges the fit misses a point that is left out of it by about 4 meV, on average.", "The bands have a gap of 4.24 eV, against a gap of 3.26 eV in r²SCAN with spin–orbit coupling. HSE06 places f bands only roughly, so these results would be unreliable if the narrow f bands of La lay near a band edge, which this calculation doesn't tell.", "Within 0.3 eV of their bottom, the conduction bands have minima at Γ (one valley).", "A null Seebeck coefficient at one doping is where the Fermi level would lie over 0.5 eV beyond the gap, which wasn't calculated."], "on_the_method": {"known_error": "In our only tests with gaps over 1 eV in r²SCAN, on three oxides and TiCoSb, whose gaps reach 2.2 eV, it fell short of all 14 measured coefficients, typically by a third."}}, "run_times": {"this_property": ["r²SCAN+SOC single point with band energies, 5 runs (20 atoms, 32 k-points): from 31 s (bands at 8 k-points) to 2.0 min (bands at 86 k-points) on 16 vCPUs (AMD EPYC), summing to 4.8 min.", "Gaussian-process model of a hybrid's correction to the bands, 3 runs: 1 to 2 s each on 4 vCPUs (AMD EPYC), summing to 4 s.", "HSE06+SOC single point with band energies, 5 runs (20 atoms, 3×3×3 k-mesh, bands at 6 k-points, light settings): 3.4 to 3.8 min each on 32 vCPUs (AMD EPYC), summing to 18 min.", "BoltzTraP2, band interpolation and Boltzmann transport (20 atoms, 40 bands, 109 irreducible k-points): 9 s on 4 vCPUs (AMD EPYC).", "BoltzTraP2, band interpolation and search for valleys (20 atoms, 40 bands, 109 irreducible k-points): 3 s on 4 vCPUs (AMD EPYC).", "Together these used 11 vCPU-hours."]}}